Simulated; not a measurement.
{"formula": "Li2CrO4·2H2O", "space_group": "P2_12_12_1", "property": "refractive index and optical absorption", "method": {"name": "r²SCAN by independent particles, moved to HSE06's gap, without excitons, local fields, phonons or spin–orbit coupling", "program": "dft", "known_error": "In our tests on 54 crystals with direct gaps over 1.2 eV, it missed the refractive index measured below the gap by 3% on average, while Abbe numbers were about a quarter too high, and absorption near the edge was often only half the measured."}, "notes": ["The chromate ion also absorbs light below this gap, by an excitation within the ion, so the gap is no edge of absorption. The onsets and the Abbe number are then too high, and the index too low.", "The onsets share the error of HSE06's gap. We have no test on chromates, and in our tests on 35 oxides of other early transition metals with wide gaps, HSE06 lay 1.0 eV above the measured edge of absorption on average.", "Coordinates of k are in the reciprocal axes of the conventional cell.", "The remaining notes are on the crystal's structure and ground state.", "In a chromate or an alkali metal's vanadate, the gap in r²SCAN can be too wide, as four were by 15 to 23% in our tests."], "values": {"refractive_index_at_long_wavelengths": 1.81, "electronic_permittivity": 3.26, "refractive_index_at_589_nm": 1.86, "refractive_index_at_589_nm_by_polarisation": {"along a": 1.84, "along b": 1.88, "along c": 1.87}, "birefringence_at_long_wavelengths": 0.042, "birefringence_at_589_nm": 0.044, "abbe_number": 20, "onset_of_direct_absorption_at_1_per_μm_eV": 4.53, "onset_above_band_gap_eV": 0.0, "onset_of_direct_absorption_at_10_per_μm_eV": 4.6, "direct_absorption_at_589_nm_per_μm": 0, "efficiency_of_an_ideal_solar_cell_0.5_μm_thick_by_direct_absorption_percent": 0.0}, "structure": {"cell": {"a": 5.47, "b": 7.704, "c": 11.875}, "sites": [["Li", "4a", 0.0821, 0.2048, 0.0006], ["Li", "4a", 0.1783, 0.1359, 0.3724], ["Cr", "4a", 0.1759, 0.1175, 0.6343], ["O", "4a", 0.1189, 0.6608, 0.8524], ["O", "4a", 0.1668, 0.7004, 0.1396], ["O", "4a", 0.196, 0.6666, 0.3872], ["O", "4a", 0.2009, 0.6426, 0.6112], ["O", "4a", 0.2246, 0.0156, 0.5144], ["O", "4a", 0.2408, 0.0043, 0.2381], ["H", "4a", 0.161, 0.7028, 0.3107], ["H", "4a", 0.1765, 0.6745, 0.6897], ["H", "4a", 0.2369, 0.5182, 0.6145], ["H", "4a", 0.2423, 0.5443, 0.3786]], "relaxed_in": "r²SCAN", "starting_structure": "a calculated one from the Materials Project"}, "ground_state": {"method": "r²SCAN", "program": "dft", "energy_above_hull_meV_per_atom": 2, "magnetic_order": "none"}, "notes_on_the_results": {"notes": ["Every transition is moved up by 1.18 eV, which makes the least direct gap 4.53 eV, as in HSE06. That is also its band gap.", "The transition across r²SCAN's least direct gap, at a point near k = (0.38, 0, 0), is weak: its Kane energy 2|p|²/m is 0.11 eV, as a mean over polarisations (0.19 along a, 0.14 along b and 0.01 along c). That is summed over the 2 transitions within about 0.03 eV of the lowest. The first transition at that point whose mean Kane energy is 1 eV or more lies 0.23 eV higher. But absorption is strong just above that gap, so the transition across the least direct gap doesn't describe the edge.", "The polarisations' onsets lie close together: their spread, from where one reaches 1 per μm to where all do, is 0.01 eV.", "Up to 12 eV, the mean ε₂, smoothed, has 5 peaks, of which the lowest in energy and the most prominent are 7.4 at 4.8 eV, 3.6 at 6.7 eV, 4.3 at 8.6 eV and 2.5 at 9.8 eV."]}, "run_times": {"this_property": ["HSE06 single point with band energies (52 atoms, 18 k-points, bands at 7 k-points): 2.2 min on 16 vCPUs (AMD EPYC).", "r²SCAN single point with independent-particle optics, 2 runs (52 atoms, 36 k-points): 38 s (1 k-point for the optics, 93 empty bands) and 4.8 min (143 empty bands) on 16 vCPUs (AMD EPYC).", "Together these used 2.0 vCPU-hours."]}}